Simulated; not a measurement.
{"formula": "C22H28Cd2Cl2N4O6", "space_group": "P-1", "property": "electric field gradients and quadrupole couplings", "method": {"name": "r²SCAN+rVV10", "program": "dft", "known_error": "In our tests on 74 crystals, 83 quadrupole couplings of various elements lay typically 10% from the measured ones, and within 25% four times in five, though small ones can be far off."}, "notes": ["The gradients are for atoms at rest. Vzz is the tensor's principal value of largest size. A coupling is the size of eQVzz/h, for the isotope's tabulated quadrupole moment Q (Stone, IAEA, INDC(NDS)-0833, 2021). A site's number counts its element's sites in the structure's order.", "Our tests had no ²H, and no ¹⁴N in a molecule. Where water or a CH₃, NH₃ or NH₄ group turns, a measured coupling is an average, and can be far smaller.", "The remaining notes are on the crystal's structure and ground state.", "The gap in r²SCAN+rVV10 is typically 20 to 30% too narrow, by our tests."], "caution": "Some of these results are doubtful; see the notes after them.", "structure": {"cell": {"a": 7.177, "b": 9.408, "c": 10.245, "alpha": 98.9, "beta": 98.25, "gamma": 90.66}, "sites": [["N", "2i", 0.0175, 0.1849, 0.3071], ["N", "2i", 0.1966, 0.2566, 0.5023], ["H", "2i", 0.0556, 0.6429, 0.1957], ["H", "2i", 0.0545, 0.9215, 0.3689], ["H", "2i", 0.0687, 0.6116, 0.8697], ["H", "2i", 0.2123, 0.9789, 0.519], ["H", "2i", 0.2531, 0.7214, 0.4109], ["H", "2i", 0.251, 0.2458, 0.5988], ["H", "2i", 0.334, 0.5521, 0.5735], ["H", "2i", 0.3829, 0.8154, 0.6358], ["H", "2i", 0.36, 0.4323, 0.8526], ["H", "2i", 0.4181, 0.2695, 0.2898], ["H", "2i", 0.4404, 0.6263, 0.0482], ["H", "2i", 0.5418, 0.3465, 0.7749], ["H", "2i", 0.4304, 0.0781, 0.259], ["H", "2i", 0.4849, 0.8188, 0.9165], ["Cd", "2i", 0.1459, 0.963, 0.8677], ["C", "2i", 0.0167, 0.4248, 0.2262], ["C", "2i", 0.0627, 0.33, 0.3166], ["C", "2i", 0.0865, 0.5656, 0.2634], ["C", "2i", 0.0816, 0.0022, 0.4586], ["C", "2i", 0.0997, 0.146, 0.4198], ["C", "2i", 0.1758, 0.3768, 0.4406], ["C", "2i", 0.2002, 0.6106, 0.3868], ["C", "2i", 0.247, 0.5173, 0.4781], ["C", "2i", 0.359, 0.2069, 0.8495], ["C", "2i", 0.4635, 0.3481, 0.8586], ["C", "2i", 0.4878, 0.8202, 0.7248], ["O", "2i", 0.2711, 0.1475, 0.7389], ["O", "2i", 0.3552, 0.1512, 0.9545], ["O", "2i", 0.3897, 0.8081, 0.8344], ["Cl", "2i", 0.1417, 0.8746, 0.0927]], "relaxed_in": "r²SCAN+rVV10", "starting_structure": "a measured one from the Crystallography Open Database"}, "values": {"sites": {"N1": {"Vzz_1e21_V_per_m2": 4.16, "asymmetry": 1.0, "isotope": "14N", "quadrupole_coupling_size_MHz": 2.06, "highest_NQR_line_MHz": 2.05}, "N2": {"Vzz_1e21_V_per_m2": -5.03, "asymmetry": 0.47, "isotope": "14N", "quadrupole_coupling_size_MHz": 2.48, "highest_NQR_line_MHz": 2.15}, "H1": {"Vzz_1e21_V_per_m2": 2.81, "asymmetry": 0.07, "isotope": "2H", "quadrupole_coupling_size_MHz": 0.194, "highest_NQR_line_MHz": 0.149}, "H2": {"Vzz_1e21_V_per_m2": 2.69, "asymmetry": 0.04, "isotope": "2H", "quadrupole_coupling_size_MHz": 0.186, "highest_NQR_line_MHz": 0.141}, "H3": {"Vzz_1e21_V_per_m2": 2.86, "asymmetry": 0.07, "isotope": "2H", "quadrupole_coupling_size_MHz": 0.198, "highest_NQR_line_MHz": 0.152}, "H4": {"Vzz_1e21_V_per_m2": 2.74, "asymmetry": 0.04, "isotope": "2H", "quadrupole_coupling_size_MHz": 0.189, "highest_NQR_line_MHz": 0.144}, "H5": {"Vzz_1e21_V_per_m2": 2.92, "asymmetry": 0.07, "isotope": "2H", "quadrupole_coupling_size_MHz": 0.202, "highest_NQR_line_MHz": 0.155}, "H6": {"Vzz_1e21_V_per_m2": 2.8, "asymmetry": 0.15, "isotope": "2H", "quadrupole_coupling_size_MHz": 0.193, "highest_NQR_line_MHz": 0.152}, "H7": {"Vzz_1e21_V_per_m2": 2.9, "asymmetry": 0.08, "isotope": "2H", "quadrupole_coupling_size_MHz": 0.201, "highest_NQR_line_MHz": 0.154}, "H8": {"Vzz_1e21_V_per_m2": 2.8, "asymmetry": 0.08, "isotope": "2H", "quadrupole_coupling_size_MHz": 0.193, "highest_NQR_line_MHz": 0.149}, "H9": {"Vzz_1e21_V_per_m2": 2.77, "asymmetry": 0.02, "isotope": "2H", "quadrupole_coupling_size_MHz": 0.192, "highest_NQR_line_MHz": 0.145}, "H10": {"Vzz_1e21_V_per_m2": 2.71, "asymmetry": 0.08, "isotope": "2H", "quadrupole_coupling_size_MHz": 0.187, "highest_NQR_line_MHz": 0.144}, "H11": {"Vzz_1e21_V_per_m2": 2.86, "asymmetry": 0.04, "isotope": "2H", "quadrupole_coupling_size_MHz": 0.197, "highest_NQR_line_MHz": 0.15}, "H12": {"Vzz_1e21_V_per_m2": 2.81, "asymmetry": 0.03, "isotope": "2H", "quadrupole_coupling_size_MHz": 0.194, "highest_NQR_line_MHz": 0.147}, "H13": {"Vzz_1e21_V_per_m2": 2.65, "asymmetry": 0.09, "isotope": "2H", "quadrupole_coupling_size_MHz": 0.183, "highest_NQR_line_MHz": 0.142}, "H14": {"Vzz_1e21_V_per_m2": 2.73, "asymmetry": 0.18, "isotope": "2H", "quadrupole_coupling_size_MHz": 0.189, "highest_NQR_line_MHz": 0.15}, "Cd": {"Vzz_1e21_V_per_m2": -8.1, "asymmetry": 0.8}, "C1": {"Vzz_1e21_V_per_m2": 2.54, "asymmetry": 0.25}, "C2": {"Vzz_1e21_V_per_m2": -2.33, "asymmetry": 0.2}, "C3": {"Vzz_1e21_V_per_m2": 2.77, "asymmetry": 0.11}, "C4": {"Vzz_1e21_V_per_m2": -1.35, "asymmetry": 0.72}, "C5": {"Vzz_1e21_V_per_m2": -2.25, "asymmetry": 0.68}, "C6": {"Vzz_1e21_V_per_m2": -2.61, "asymmetry": 0.19}, "C7": {"Vzz_1e21_V_per_m2": 2.43, "asymmetry": 0.16}, "C8": {"Vzz_1e21_V_per_m2": 2.2, "asymmetry": 0.32}, "C9": {"Vzz_1e21_V_per_m2": 4.16, "asymmetry": 0.4}, "C10": {"Vzz_1e21_V_per_m2": 0.81, "asymmetry": 0.59}, "C11": {"Vzz_1e21_V_per_m2": 4.07, "asymmetry": 0.07}, "O1": {"Vzz_1e21_V_per_m2": -10.6, "asymmetry": 0.72, "isotope": "17O", "quadrupole_coupling_size_MHz": 6.58, "highest_NQR_line_MHz": 1.82}, "O2": {"Vzz_1e21_V_per_m2": 9.63, "asymmetry": 0.98, "isotope": "17O", "quadrupole_coupling_size_MHz": 5.96, "highest_NQR_line_MHz": 1.58}, "O3": {"Vzz_1e21_V_per_m2": 15.0, "asymmetry": 0.99, "isotope": "17O", "quadrupole_coupling_size_MHz": 9.29, "highest_NQR_line_MHz": 2.46}, "Cl": {"Vzz_1e21_V_per_m2": -7.39, "asymmetry": 0.26, "Vzz_axis": "at 87° to its shortest bond (to Cd)", "isotope": "35Cl", "quadrupole_coupling_size_MHz": 14.6, "highest_NQR_line_MHz": 7.38}}}, "ground_state": {"method": "r²SCAN+rVV10", "program": "dft", "energy_above_hull_meV_per_atom": 135, "magnetic_order": "none"}, "notes_on_the_results": {"notes": ["By Löwdin's projections, Cl's p orbital along the axis of Vzz holds 1.97 electrons, and the two across it 1.87 each on average. These counts move charge from anions to cations, so they compare only between sites with like neighbours, and to about 0.03 electron. In our tests an imbalance of under 0.2 electron followed the gradient poorly.", "Where the asymmetry is near 1, Vzz's sign and axis say little.", "The remaining notes are on the crystal's structure and ground state.", "Its volume ends 6% smaller than in the measured structure from which it began. The calculation leaves out thermal and zero-point expansion."]}, "run_times": {"this_property": ["r²SCAN+rVV10 single point with electric field gradients (64 atoms, 64 k-points): 39 s on 16 vCPUs (AMD EPYC).", "r²SCAN+rVV10 single point (64 atoms, 64 k-points): 49 s on 16 vCPUs (AMD EPYC).", "Together these used 23 vCPU-minutes."]}}